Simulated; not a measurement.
{"formula": "GdPd2Ga", "space_group": "Pnma", "property": "magnetic ground state among collinear orders", "method": {"name": "r²SCAN", "program": "dft", "known_error": "On compounds whose moments are Gd's in our tests, it told rightly whether a magnet has a net moment or is an antiferromagnet in 74 of 88, and gave a net moment to 14 of the 68 antiferromagnets. Its competing phases and elements may have used any of our builds. Put on one zero, their energies agreed within 0.13 meV per atom in nine of ten, but about one magnetic run in fifty ended in another state."}, "notes": ["The moments are spins alone, and a site's is that within a sphere whose radius is about 0.4 of its atom's shortest bond.", "r²SCAN can choose the wrong magnetic order in a metal."], "caution": "Some of these results are doubtful; see the notes after them.", "structure": {"cell": {"a": 7.423, "b": 7.087, "c": 5.62}, "sites": [["Gd", "4c", 0.0309, 0.25, 0.1451], ["Pd", "8d", 0.1801, 0.0521, 0.5903], ["Ga", "4c", 0.3824, 0.25, 0.8555]], "relaxed_in": "r²SCAN", "starting_structure": "a calculated one from the Materials Project"}, "values": {"magnetic_order": "ferromagnetic", "kind_of_order_is_decided_in_this_method": false, "net_moment_μB_per_formula_unit": 7.33, "magnetisation_T": 1.16, "site_moments_μB": {"Gd": 7.1}, "spin_polarisation_at_fermi_level_percent": -2, "list_of_orders": [{"order": "spins opposed in half of the Gd–Gd pairs at 3.89 Å, half at 3.93 Å and all at 7.09 Å", "energy_meV_per_magnetic_atom": -0.1}, {"order": "spins opposed in all of the Gd–Gd pairs at 3.89 Å, all at 3.93 Å and none at 7.09 Å", "energy_meV_per_magnetic_atom": -0.1}, {"order": "parallel spins", "energy_meV_per_magnetic_atom": 0}, {"order": "spins opposed in all of the Gd–Gd pairs at 3.89 Å, half at 3.93 Å and all at 7.09 Å", "energy_meV_per_magnetic_atom": 1.0}]}, "ground_state": {"method": "r²SCAN", "program": "dft", "energy_above_hull_meV_per_atom": 0}, "notes_on_the_results": {"notes": ["By their coarse meshes of k-points, the list's energies can be several meV off.", "The polarisation is averaged over about 0.1 eV, and is negative since it favours the minority spin.", "The magnetic order is undecided, since the lowest states are too close to rank with confidence. One of them has opposed spins and no net moment, and the values are for another.", "This is the lowest state found from 14 collinear starts. The list's distances and energies, per Gd, are from rougher runs with fewer k-points, on the structure relaxed from parallel spins. The differences below zero are too small for those runs to tell, and the lowest had no final run. The list leaves out further states, from +1.3 up."]}}